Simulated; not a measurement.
{"formula": "Ga(SO4)F", "space_group": "P-1", "property": "orbital make-up of the electronic states", "method": {"name": "r²SCAN, with Löwdin's projections of the states", "program": "our DFT code", "known_error": "In our tests on 61 crystals, our DFT code and VASP agreed within 0.05 eV on a centre and 1 point on a share nine times in ten, but another choice of orbitals often changes a share by 10 to 60% of itself, and typically moves a centre by 0.1 eV, or by 0.3 for an early metal's d and 0.7 for a metal's p."}, "notes": ["Our DFT code projects the states on free atoms' orbitals, made orthogonal by Löwdin's method, and our own script averages over energy, so counts and shares are approximate.", "A shell's centre is the mean energy of the middle 80% of its filled states, over all its element's atoms, and its marks are the means around their 10% and 90% points. Its count includes its share of the bonds, so a formally empty shell has one too.", "What a shell has below the lowest energy that is counted, as in the 2s bands of N, O and F, is left out, so its count can be short.", "Energies are from the valence-band top, and states are counted down to −12 eV, or −17 for Ga 4s. A shell may have gaps between its marks, so its centre is a mean and needn't be a level. Weight in a distant band can pull a mark far out, and the centre too.", "The shares of the highest filled and the lowest empty state are means over any states that are degenerate with them. Those within 0.3 eV can differ, since a flatter band nearby can outweigh that state.", "The rest of the states lies in shells that aren't named, such as most elements' outer s, or in no orbital, as between the atoms.", "The remaining notes are on the crystal's structure and ground state.", "The gap in r²SCAN is typically 20 to 30% too narrow, by our tests."], "structure": {"cell": {"a": 5.101, "b": 5.053, "c": 7.24, "alpha": 67.61, "beta": 68.44, "gamma": 83.83}, "sites": [["Ga", "1a", 0, 0, 0], ["Ga", "1g", 0, 0.5, 0.5], ["S", "2i", 0.3595, 0.0698, 0.2616], ["O", "2i", 0.2403, 0.2016, 0.4229], ["O", "2i", 0.2159, 0.1703, 0.1045], ["O", "2i", 0.3392, 0.8433, 0.8468], ["O", "2i", 0.3325, 0.7541, 0.369], ["F", "2i", 0.0627, 0.351, 0.7628]], "relaxed_in": "r²SCAN", "starting_structure": "a calculated one from the Open Quantum Materials Database"}, "values": {"filled_shells": {"Ga 4s": {"electrons_per_atom": 0.5, "centre_eV": -7.98, "lower_mark_eV": -10.1, "upper_mark_eV": -3.8}, "Ga 4p": {"electrons_per_atom": 0.8, "centre_eV": -5.95, "lower_mark_eV": -9.4, "upper_mark_eV": -2.8}, "S 3p": {"electrons_per_atom": 1.2, "centre_eV": -6.24, "lower_mark_eV": -7.8, "upper_mark_eV": -3.3}, "O 2p": {"electrons_per_atom": 4.8, "centre_eV": -2.86, "lower_mark_eV": -7.4, "upper_mark_eV": -0.4}, "F 2p": {"electrons_per_atom": 5.5, "centre_eV": -3.21, "lower_mark_eV": -5.4, "upper_mark_eV": -2.0}}, "shares_within_0.3_eV_of_the_valence_band_top_percent": {"O 2p": 97, "F 2p": 1, "the rest": 1}, "shares_within_0.3_eV_of_the_conduction_band_bottom_percent": {"Ga 4s": 52, "O 2p": 9, "F 2p": 2, "S 3p": 2, "Ga 4p": 1, "the rest": 33}, "shares_of_the_highest_filled_state_percent": {"O 2p": 98, "F 2p": 1, "the rest": 1}, "shares_of_the_lowest_empty_state_percent": {"Ga 4s": 54, "O 2p": 9, "F 2p": 2, "S 3p": 2, "the rest": 34}}, "ground_state": {"method": "r²SCAN", "program": "our DFT code", "energy_above_hull_meV_per_atom": 0, "magnetic_order": "none"}, "run_times": {"this_property": ["Our DFT code, r²SCAN single point with density of states (14 atoms, 144 k-points, 1,296-point k-mesh for the density of states): 32 s on 16 vCPUs (AMD EPYC)."]}}